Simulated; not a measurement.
{"formula": "CdIn2SiAs4", "space_group": "I-42m", "property": "Raman spectrum", "method": {"name": "harmonic modes at Γ, from force constants by displacements in r²SCAN+rVV10, and Born charges and Raman tensors by perturbation theory in r²SCAN, with Placzek's formula for a powder's areas at 532 nm and 300 K, off resonance", "program": "The DFT code, with our own scripts for the modes, their symmetries and their areas", "known_error": "In our tests on 40 insulators, half of 110 measured Raman lines were met within 1.4%, and nine in ten within 7%."}, "notes": ["Strongest means of largest area. Widths aren't calculated, and a narrow line may stand taller.", "Only a few kinds of bond are examined in naming a mode's motion, so it may also stretch others."], "caution": "Some of these results are doubtful; see the notes after them.", "values": {"lines_allowed_by_symmetry": 14, "strongest_line_cm-1": null, "strongest_line_percent_of_area": null, "strongest_line_efficiency_1e-9_per_cm_per_sr": null, "total_efficiency_1e-9_per_cm_per_sr": null, "lines": [{"frequency_cm-1": 50, "symmetry": "E", "area_percent_of_strongest": null, "kinetic_energy_and_motion": "Cd 39%, As 32%, In 29%"}, {"frequency_cm-1": 66, "symmetry": "B1", "area_percent_of_strongest": null, "kinetic_energy_and_motion": "In 76%, As 24%"}, {"frequency_cm-1": 77, "symmetry": "B2", "area_percent_of_strongest": null, "kinetic_energy_and_motion": "Cd 65%, As 22%"}, {"frequency_cm-1": 93, "symmetry": "E", "area_percent_of_strongest": null, "kinetic_energy_and_motion": "In 58%, As 36%"}, {"frequency_cm-1": 162, "symmetry": "E", "area_percent_of_strongest": null, "kinetic_energy_and_motion": "Cd 37%, As 34%, In 22%"}, {"frequency_cm-1": 184, "symmetry": "A1", "area_percent_of_strongest": null, "kinetic_energy_and_motion": "As 100%"}, {"frequency_cm-1": 197, "symmetry": "B2", "area_percent_of_strongest": null, "kinetic_energy_and_motion": "In 51%, As 39%"}, {"frequency_cm-1": 201, "symmetry": "B2", "area_percent_of_strongest": null, "kinetic_energy_and_motion": "As 77%"}, {"frequency_cm-1": 205, "symmetry": "E", "area_percent_of_strongest": null, "kinetic_energy_and_motion": "As 65%, In 26%"}, {"frequency_cm-1": 216, "symmetry": "A1", "area_percent_of_strongest": null, "kinetic_energy_and_motion": "As 100%"}, {"frequency_cm-1": 222, "symmetry": "E", "area_percent_of_strongest": null, "kinetic_energy_and_motion": "As 69%, In 31%"}, {"frequency_cm-1": 238, "symmetry": "B1", "area_percent_of_strongest": null, "kinetic_energy_and_motion": "As 76%, In 24%"}, {"frequency_cm-1": 374, "symmetry": "B2", "area_percent_of_strongest": null, "kinetic_energy_and_motion": "Si 82%, As 18%; stretches Si–As"}, {"frequency_cm-1": 377, "symmetry": "E", "area_percent_of_strongest": null, "kinetic_energy_and_motion": "Si 81%, As 19%; stretches Si–As"}], "optical_modes_by_where_symmetry_allows_them": {"Raman": "2A1 + 2B1", "Raman and infrared": "4B2 + 6E", "neither Raman nor infrared": "A2"}, "mean_electronic_permittivity": 11.88}, "structure": {"cell": {"a": 5.989, "c": 11.529}, "sites": [["Cd", "2a", 0, 0, 0], ["In", "4d", 0, 0.5, 0.25], ["Si", "2b", 0, 0, 0.5], ["As", "8i", 0.2292, 0.2292, 0.3838]], "relaxed_in": "r²SCAN+rVV10", "starting_structure": "a calculated one from the Alexandria database"}, "ground_state": {"method": "r²SCAN+rVV10", "program": "dft", "energy_above_hull_meV_per_atom": 4, "magnetic_order": "none"}, "notes_on_the_results": {"notes": ["In r²SCAN+rVV10 the least direct gap is only 0.66 eV, under our limit of 0.7 eV, below which a response of third order depends strongly on the gap, and may not be converged. So the lines' areas are unsettled, and nothing that rests on them counts as a value.", "Its lines under 50 cm⁻¹ aren't counted among the strongest, in the shares or in the efficiencies. They lie close to the laser's own line, and their areas go nearly as the inverse square of an unsure frequency. As calculated, and in percent of the strongest line above 50 cm⁻¹, the area is 113 at 50 cm⁻¹.", "By the unsettled areas, the line of largest area above 50 cm⁻¹, at 222 cm⁻¹ and of symmetry E, has an efficiency of 2162 × 10⁻⁹ per cm and steradian, and 26% of the area of all the transverse lines above 50 cm⁻¹. Together, they have 8285 × 10⁻⁹ per cm and steradian.", "The line at 77 cm⁻¹ is 68% as strong as the strongest, so the calculation's error could make them change places.", "With a least direct gap of only 0.66 eV in r²SCAN+rVV10, the Raman strengths are rough, and in our test a gap of 1.2 eV gave ZnO the wrong strongest line. They grow fast as a gap narrows, so any error in the gap shows in them, and a laser of 2.33 eV that is near the real gap, or above it, gives other strengths, by resonance.", "Polar modes are given at their transverse frequencies, with only the Raman area that is scattered within about 15 cm⁻¹ of those. Their longitudinal and oblique waves scatter at other frequencies, up to 385 cm⁻¹, and are left out of the lines, the total and the shares.", "A separate calculation of its harmonic spectrum, by frozen waves, found no imaginary mode at its own wavevectors.", "The remaining notes are on the crystal's structure and ground state.", "At its size, the gap in r²SCAN+rVV10 is typically 20 to 40% too narrow, by our tests, and can be under half the real one."]}, "run_times": {"this_property": ["r²SCAN+rVV10 finite-difference Γ-point phonons with their ground state (8 atoms, 200 k-points): 73 s on 16 vCPUs (AMD EPYC).", "r²SCAN DFPT permittivity and Born charges with their ground state (8 atoms, 200 k-points, further k-points of its own for the field's response): 36 s on 16 vCPUs (AMD EPYC).", "r²SCAN DFPT Raman tensors and χ⁽²⁾ with their ground state (8 atoms, 4×4×4 k-mesh, 7×7×7 k-mesh for the density and further k-points of its own for the field's response): 8.5 min on 16 vCPUs (AMD EPYC).", "Together these used 2.7 vCPU-hours."]}}